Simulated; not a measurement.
{"formula": "SrAuAl", "space_group": "P-6m2", "property": "Bader charges", "method": {"name": "r²SCAN, with Bader's analysis of the density", "program": "our DFT code", "known_error": "In our tests on over 100 crystals, our DFT code's and VASP's mean charges of an element differed by 0.01 e in the median, and by about 0.3 e at most, in perchlorates, where our DFT code's match a calculation with all the electrons."}, "notes": ["A Bader charge is not an oxidation state: in a salt it's usually smaller, and in an alloy it also counts how the atoms share the space.", "Our own script averages the atoms' charges, and gives any maximum of the density on a bond between two like atoms of a non-metal or metalloid to those atoms.", "Electrons between the atoms, as in an electride, count as an atom's unless the density has a maximum there.", "The values leave out spin–orbit coupling."], "caution": "The crystal's structure or ground state is in some doubt; see the notes after the results.", "values": {"mean_charges_e": {"Sr": 1.4, "Au": -2.23, "Al": 0.83}, "mean_basin_volumes_Å3": {"Sr": 19.8, "Au": 39.4, "Al": 18.5}}, "structure": {"cell": {"a": 4.504, "c": 4.424}, "sites": [["Sr", "1a", 0, 0, 0], ["Au", "1d", "1/3", "2/3", 0.5], ["Al", "1f", "2/3", "1/3", 0.5]], "relaxed_in": "r²SCAN", "starting_structure": "a calculated one from the Alexandria database"}, "ground_state": {"method": "r²SCAN", "program": "our DFT code", "energy_above_hull_meV_per_atom": 48, "magnetic_order": "none"}, "notes_on_the_results": {"notes": ["The remaining notes are on the crystal's structure and ground state.", "The crystal lies 48 meV per atom above another structure of this formula, one from Alexandria in space group P2_13."]}, "run_times": {"this_property": ["Our DFT code, r²SCAN single point with Bader charges (3 atoms, 15×15×15 k-mesh): 10 s on 4 vCPUs (AMD EPYC)."]}}